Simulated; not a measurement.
{"formula": "Ba2AgZrSe5", "space_group": "Cmc2_1", "property": "relaxed structure and formation energy", "method": {"name": "r²SCAN+rVV10", "program": "dft"}, "notes": ["A learned potential took the relaxation's first steps, and DFT finished it. No distortion of lower symmetry was looked for, except any that an order of spins or orbitals brings, so the crystal may be unstable against one.", "The hull is built from a list of measured and predicted phases of these elements, in the same method. Most of those were relaxed by a learned potential and then loosely by DFT, which in a few left the potential's cell as it was.", "In our tests the cohesive energies of 22 transition metals missed by 0.4 eV per atom on average, and a compound carries its elements' errors in proportion.", "The states at the Fermi level are averaged over about 0.1 eV.", "A label such as Ba1 counts that element's sites, in the structure's order.", "Our list of phases has no other structure of this formula, so none was compared."], "values": {"formation_energy_eV_per_atom": -1.579, "energy_above_hull_meV_per_atom": 78, "cohesive_energy_eV_per_atom": 4.59, "band_gap_eV": 0.0, "states_at_fermi_level_per_eV_per_atom": 0.38, "unenhanced_sommerfeld_coefficient_mJ_per_K2_per_mol_of_atoms": 0.9, "density_g_per_cm3": 5.76, "volume_Å3_per_atom": 27.84, "magnetic_order": "none", "dimensions_of_bonding": 3, "is_polar": true, "nearest_neighbours_Å": {"Ag–Se": 2.52, "Zr–Se": 2.63, "Ba–Se": 3.17}, "neighbours": {"Ag": "4 Se (1 at 2.52, 2 at 2.53 and 1 at 2.91 Å) [AgSe₄, with angles of 95, 97, 109 and 124°]", "Ba1 and Ba2": "8 Se at 3.17 to 3.75 Å", "Zr": "6 Se at 2.63 to 2.81 Å [ZrSe₆ octahedron, angles 83 to 98°]", "Se1": "1 Ag at 2.52 Å and 4 Ba (2 at 3.17 and 2 at 3.19 Å)", "Se2": "1 Zr at 2.63 Å and 4 Ba (2 at 3.25 and 2 at 3.26 Å)", "Se3": "2 Zr at 2.77 Å, 1 Ag at 2.91 Å and 3 Ba (1 at 3.36 and 2 at 3.46 Å)", "Se4": "2 Zr at 2.73 Å (98° apart) and 3 Ba (1 at 3.31 and 2 at 3.34 Å)", "Se5": "2 Ag at 2.53 Å (109° apart), 1 Zr at 2.81 Å and 2 Ba at 3.69 and 3.75 Å"}, "shortest_distances_of_other_pairs_Å": {"Ag–Zr": 3.7}, "lowest_mixture_of_other_formulas": [{"formula": "BaZrSe3", "space_group": "Pnma", "share_of_atoms": 0.451, "formation_energy_eV_per_atom": -1.963, "structure_is_from": "the Materials Project"}, {"formula": "Ba2Ag8Se7", "space_group": "Pmn2_1", "share_of_atoms": 0.236, "formation_energy_eV_per_atom": -0.668, "structure_is_by_analogy": true}, {"formula": "Ba4ZrSe6", "space_group": "R-3c", "share_of_atoms": 0.229, "formation_energy_eV_per_atom": -2.215, "structure_is_by_analogy": true}, {"formula": "BaSe3", "space_group": "P-42_1m", "share_of_atoms": 0.083, "formation_energy_eV_per_atom": -1.266, "structure_is_from": "the Materials Project"}], "energy_above_that_mixture_meV_per_atom": 78}, "structure": {"cell": {"a": 4.116, "b": 18.594, "c": 13.094}, "sites": [["Ag", "4a", 0, 0.0466, 0], ["Ba", "4a", 0, 0.3721, 0.1213], ["Ba", "4a", 0, 0.3826, 0.7474], ["Zr", "4a", 0, 0.2969, 0.4252], ["Se", "4a", 0, 0.0046, 0.6779], ["Se", "4a", 0, 0.1557, 0.4318], ["Se", "4a", 0, 0.1958, 0.0663], ["Se", "4a", 0, 0.2071, 0.7879], ["Se", "4a", 0, 0.4455, 0.3877]], "relaxed_in": "r²SCAN+rVV10", "before_relaxation": {"source": "a calculated one from the Alexandria database", "space_group": "Cmc2_1", "cell": {"a": 4.167, "b": 19.008, "c": 13.208}, "sites": [["Ag", "4a", 0, 0.0566, 0], ["Ba", "4a", 0, 0.3733, 0.1213], ["Ba", "4a", 0, 0.3824, 0.7472], ["Zr", "4a", 0, 0.2974, 0.4239], ["Se", "4a", 0, 0.0029, 0.6742], ["Se", "4a", 0, 0.1572, 0.431], ["Se", "4a", 0, 0.1981, 0.0657], ["Se", "4a", 0, 0.2082, 0.7867], ["Se", "4a", 0, 0.4413, 0.385]]}}, "notes_on_the_results": {"notes": ["Through its 4 Se, Ag shares edges with 2 Ba and 2 Zr, and corners with 2 Ag (Ag–Se–Ag 109°) and 7 Ba. Through its 8 Se, Ba1 shares faces with 3 Ba and 1 Zr, edges with 3 Ba and 2 Zr, and corners with 5 Ag, 4 Ba and 2 Zr. Through its 8 Se, Ba2 shares faces with 3 Ba, edges with 2 Ag, 3 Ba and 3 Zr, and corners with 2 Ag, 4 Ba and 3 Zr. Through its 6 Se, Zr shares a face with 1 Ba, edges with 2 Ag, 5 Ba and 2 Zr, and corners with 5 Ba.", "The formation energy is relative to fcc Ag, bcc Ba, ω-Zr (lower in r²SCAN+rVV10 than its usual form) and trigonal Se.", "No lower state came from starting with parallel or opposed spins."], "on_the_method": {"known_error": "On compounds with a large volume per atom in our tests, it missed measured formation enthalpies by 0.06 eV per atom and volumes by 1.7% on average. Its competing phases and elements may have used any of our builds. Put on one zero, their energies agreed within 0.13 meV per atom in nine of ten, but about one magnetic run in fifty ended in another state."}}, "run_times": {"relaxation_and_ground_state": ["The learned potential PET-MAD, first guess at the structure, which DFT may not use (18 atoms): 15 s on 4 vCPUs (AMD EPYC).", "r²SCAN+rVV10 single point (18 atoms, 20 k-points, spin-polarised): 57 s on 4 vCPUs (Intel Xeon).", "r²SCAN+rVV10 single point, 9 runs: from 16 s (18 atoms, 80 k-points, light settings) to 2.3 min (36 atoms, 40 k-points, spin-polarised, light settings) on 16 vCPUs, summing to 8.6 min.", "r²SCAN+rVV10 relaxation (18 atoms, 80 k-points, 8 steps): 60 s on 16 vCPUs (Intel Xeon).", "r²SCAN+rVV10 single point with band energies (18 atoms, 120 k-points, bands at 98 k-points): 55 s on 16 vCPUs (Intel Xeon).", "Together these used 2.9 vCPU-hours."]}}